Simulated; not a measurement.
{"formula": "AlIrO4", "space_group": "Cmmm", "property": "a calculation that gave no result", "of": {"calculation": "magnetocrystalline anisotropy", "settings": {"functional": "r2SCAN", "self-consistent": false}}, "method": {"name": "magnetocrystalline anisotropy, for the crystal as relaxed in r²SCAN", "program": "dft"}, "notes": ["The remaining notes are on the crystal's structure and ground state.", "The ground state's two gaps alone don't show whether spin–orbit coupling has inverted the bands.", "Without a U, r²SCAN can turn an insulating oxide or halide with moments into a metal.", "The magnetic orders were compared without spin–orbit coupling, which is strong on Ir, and can change which is lowest.", "r²SCAN can give a metal moments that are too large, or that the real one lacks, and can choose the wrong order."], "caution": "The crystal's structure or ground state is in some doubt; see the notes after the results.", "structure": {"cell": {"a": 6.226, "b": 6.291, "c": 3.018}, "sites": [["Al", "2a", 0, 0, 0], ["Ir", "2c", 0.5, 0, 0.5], ["O", "4h", 0.1907, 0, 0.5], ["O", "4i", 0, 0.3019, 0]], "relaxed_in": "r²SCAN", "starting_structure": "a calculated one, made by putting other elements into a structure from the Materials Project or the Crystallography Open Database and relaxing it with the learned potential PET-OMat"}, "ground_state": {"method": "r²SCAN", "program": "dft", "energy_above_hull_meV_per_atom": 41, "magnetic_order": "antiferromagnetic"}, "notes_on_the_results": {"notes": ["The anisotropy is not settled, since the spins' response to spin–orbit coupling could not be solved.", "The remaining notes are on the crystal's structure and ground state.", "The crystal lies 41 meV per atom above another structure of this formula, one from Alexandria in space group I4_1md.", "By the formula's charges, its Ir has four 5d electrons, and in an octahedron spin–orbit coupling usually leaves such an ion with no moment (J = 0). So the real crystal may well have no moments on Ir, and no order of them. In our tests K₂OsBr₆ and Ba₂YIrO₆ kept their moments even with the coupling, though both are really non-magnetic (Warzanowski et al., doi:10.1103/PhysRevB.108.125120, 2023; and Hammerath et al., arXiv:1707.06027, 2017)."]}, "run_times": {"this_calculation": ["r²SCAN single point with force-theorem magnetic anisotropy, stopped by an error (12 atoms, 360 k-points, spin-polarised): 34 s on 16 vCPUs (AMD EPYC)."]}}